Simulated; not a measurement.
{"formula": "K3NaMn2Cl9", "space_group": "P-3m1", "property": "electric field gradients and quadrupole couplings", "method": {"name": "r²SCAN+U+rVV10 (U = 1.7 eV on Mn)", "program": "dft", "known_error": "In our tests on 74 crystals, none a known magnet or with a U, 83 quadrupole couplings lay typically 10% from the measured ones, but small ones can be far off, and in four salts with nearly degenerate d orbitals Fe's Mössbauer splittings were mostly 1.6 to 3 times too large."}, "notes": ["The gradients are for atoms at rest. Vzz is the tensor's principal value of largest size. A coupling is the size of eQVzz/h, for the isotope's tabulated quadrupole moment Q (Stone, IAEA, INDC(NDS)-0833, 2021). A site's number counts its element's sites in the structure's order.", "The gradients are those of the magnetic state, whose order, uneven filling of the orbitals or slight distortion can give a site a gradient or an asymmetry that the structure's symmetry forbids. Where it makes a site's atoms differ, the largest is given. An NQR line leaves out the hyperfine field of that order, which would split it.", "The remaining notes are on the crystal's structure and ground state.", "r²SCAN+U+rVV10 can choose the wrong magnetic order, or give one to a crystal that really has none."], "caution": "The crystal's structure or ground state is in some doubt; see the notes after the results.", "values": {"sites": {"K1": {"Vzz_1e21_V_per_m2": -0.43, "asymmetry": 0.0, "isotope": "39K", "quadrupole_coupling_size_MHz": 0.625, "highest_NQR_line_MHz": 0.313}, "K2": {"Vzz_1e21_V_per_m2": 0.27, "asymmetry": 0.0, "isotope": "39K", "quadrupole_coupling_size_MHz": 0.392, "highest_NQR_line_MHz": 0.196}, "Na": {"Vzz_1e21_V_per_m2": -0.19, "asymmetry": 0.0, "isotope": "23Na", "quadrupole_coupling_size_MHz": 0.486, "highest_NQR_line_MHz": 0.243}, "Mn": {"Vzz_1e21_V_per_m2": 0.54, "asymmetry": 0.0, "isotope": "55Mn", "quadrupole_coupling_size_MHz": 4.27, "highest_NQR_line_MHz": 1.28}, "Cl1": {"Vzz_1e21_V_per_m2": 15.7, "asymmetry": 0.01, "Vzz_axis": "towards a neighbouring Mn", "isotope": "35Cl", "quadrupole_coupling_size_MHz": 31.1, "highest_NQR_line_MHz": 15.6}, "Cl2": {"Vzz_1e21_V_per_m2": 9.05, "asymmetry": 0.0, "Vzz_axis": "along its bonds to Mn and Na", "isotope": "35Cl", "quadrupole_coupling_size_MHz": 17.9, "highest_NQR_line_MHz": 8.94}}}, "structure": {"cell": {"a": 7.042, "c": 8.731}, "sites": [["K", "1a", 0, 0, 0], ["K", "2d", "1/3", "2/3", 0.3476], ["Na", "1b", 0, 0, 0.5], ["Mn", "2d", "1/3", "2/3", 0.8341], ["Cl", "3e", 0.5, 0, 0], ["Cl", "6i", 0.1713, 0.8287, 0.6815]], "relaxed_in": "r²SCAN+U+rVV10 (U = 1.7 eV on Mn)", "starting_structure": "a calculated one from the Alexandria database"}, "ground_state": {"method": "r²SCAN+U+rVV10", "program": "dft", "energy_above_hull_meV_per_atom": 32, "magnetic_order": "ferromagnetic", "kind_of_order_is_decided_in_this_method": false}, "notes_on_the_results": {"notes": ["By Löwdin's projections, Cl1's p orbital along the axis of Vzz holds 1.72 electrons, and the two across it 1.95 each on average; Cl2's p orbital along the axis of Vzz holds 1.79 electrons, and the two across it 1.95 each on average. These counts move charge from anions to cations, so they compare only between sites with like neighbours, and to about 0.03 electron. In our tests such counts followed large changes of a gradient, but not always those of about 10%.", "At K1, K2, Na and Mn, a coarser mesh of k-points may change the gradient by up to a quarter, or by 0.04 × 10²¹ V/m² where it is small.", "The remaining notes are on the crystal's structure and ground state.", "The magnetic order is undecided, since the lowest states are too close to rank with confidence.", "The Mn ions lie on a symmetry axis and, by a rough count from the net moment, may have their d level partly filled, and no run started from a Jahn–Teller distortion that alternates from ion to ion. So r²SCAN+U+rVV10 could have missed a gap that needs such a distortion, or an order of the orbitals or charges.", "The electrons with a U may settle in several states, and this is the lowest that a search found in this cell.", "The ground state's Fermi level lies about 0.2 eV below a gap of about 3.1 eV, with 1 hole between them for every 15 atoms.", "The crystal comes out as a metal with its U, which suits insulators: a U favours moments, and an order of charges or orbitals that would open a gap can be missed."]}, "run_times": {"this_property": ["r²SCAN+U+rVV10 single point with electric field gradients, 2 runs (15 atoms, spin-polarised): 29 s (486 k-points) and 45 s (288 k-points) on 16 vCPUs.", "r²SCAN+U+rVV10 single point (15 atoms, 288 k-points, spin-polarised): 21 s on 16 vCPUs (AMD EPYC).", "Together these used 25 vCPU-minutes."]}}